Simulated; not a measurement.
{"formula": "Sr3Mg4Ag4", "space_group": "Immm", "property": "electric field gradients and quadrupole couplings", "method": {"name": "r²SCAN", "program": "dft", "known_error": "In our tests on 74 crystals, 83 quadrupole couplings of various elements lay typically 10% from the measured ones, and within 25% four times in five, though small ones can be far off."}, "notes": ["The gradients are for atoms at rest. Vzz is the tensor's principal value of largest size. A coupling is the size of eQVzz/h, for the isotope's tabulated quadrupole moment Q (Stone, IAEA, INDC(NDS)-0833, 2021). A site's number counts its element's sites in the structure's order."], "caution": "Some of these results are doubtful; see the notes after them.", "structure": {"cell": {"a": 4.543, "b": 8.222, "c": 15.57}, "sites": [["Sr", "2a", 0, 0, 0], ["Sr", "4j", 0.5, 0, 0.3777], ["Mg", "8l", 0, 0.3079, 0.3235], ["Ag", "4h", 0, 0.1841, 0.5], ["Ag", "4i", 0, 0, 0.2204]], "relaxed_in": "r²SCAN", "starting_structure": "a calculated one from the Alexandria database"}, "values": {"sites": {"Sr1": {"Vzz_1e21_V_per_m2": 2.07, "asymmetry": 0.03, "isotope": "87Sr", "quadrupole_coupling_size_MHz": 15.3, "highest_NQR_line_MHz": 2.54}, "Sr2": {"Vzz_1e21_V_per_m2": -4.01, "asymmetry": 0.29, "isotope": "87Sr", "quadrupole_coupling_size_MHz": 29.5, "highest_NQR_line_MHz": 4.89}, "Mg": {"Vzz_1e21_V_per_m2": -0.54, "asymmetry": 0.21, "Vzz_axis": "towards a neighbouring Mg", "isotope": "25Mg", "quadrupole_coupling_size_MHz": 2.58, "highest_NQR_line_MHz": 0.768}, "Ag1": {"Vzz_1e21_V_per_m2": 6.92, "asymmetry": 0.59}, "Ag2": {"Vzz_1e21_V_per_m2": 5.63, "asymmetry": 0.61}}}, "ground_state": {"method": "r²SCAN", "program": "dft", "energy_above_hull_meV_per_atom": 13, "magnetic_order": "none"}, "notes_on_the_results": {"notes": ["At Sr1, Sr2, Ag1 and Ag2, a coarser mesh of k-points may change the gradient by up to a quarter, or by 0.04 × 10²¹ V/m² where it is small."]}, "run_times": {"this_property": ["r²SCAN single point with electric field gradients (11 atoms, 648 k-points): 16 s on 16 vCPUs (AMD EPYC).", "r²SCAN single point with electric field gradients (11 atoms, 288 k-points): 34 s on 4 vCPUs (AMD EPYC).", "Together these used 6.5 vCPU-minutes."]}}